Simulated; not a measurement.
{"formula": "Er3CuSnS7", "space_group": "P6_3", "property": "point defect", "of": {"defect": "Er vacancy"}, "method": {"name": "r²SCAN supercell at one k-point, searched from several starting structures in PBEsol, corrected for its size, and set against HSE06's band edges", "program": "VASP 6.6.1, with our DFT code for the band edges and the permittivity, our DFT code for the search for higher spins, and pydefect 0.10.1 for the correction", "known_error": "This sort of defect wasn't checked systematically, but donors' levels deeper than 0.1 eV were 0.4 eV from measured ones on average, and anion vacancies' 0.6 eV, and localised holes were up to 0.8 eV too deep; formation energies were 0.5 eV off for Schottky and Frenkel pairs, nearly all in halides, and a like calculation of neutral oxygen vacancies was 0.8 eV off."}, "notes": ["Charges from +1 to −3 were calculated, in a supercell of 48 atoms whose images lie 9.6 Å apart. There, at one mean-value k-point, away from Γ, VASP relaxed 44 defect structures with PBEsol, and then, with r²SCAN, the best at each charge that the defect held. A relaxation stops, often at its first step in the second functional, once it is predicted to gain under 4 meV more in the first or 8 meV in the second, and that gain is counted. One that runs out of steps may have up to 50 meV left. The size correction (after Kumagai and Oba) uses a static permittivity of 14.8 to 16.1 by axis.", "At a charge of −1 or above, the vacancy's holes can bond the anions around it in many ways. So further starting structures brought those anions together, or moved one towards the empty site. The most promising new structures, if any, were also relaxed in r²SCAN, and count where it finds them clearly lower. A still lower one isn't ruled out.", "The remaining notes are on the crystal's structure and ground state.", "Er is calculated as trivalent, with its 4f electrons held in the core, so their moment and levels are left out. Its PAW file is pslibrary's, regenerated with an added f projector that was set by agreement with VASP.", "r²SCAN puts Cu's and Ag's filled d levels too high, so such a compound's gap is typically 0.6 to 1.1 eV too narrow, and can close.", "The ground state's values with spin–orbit coupling are our DFT code's without it, plus the changes that VASP finds in r²SCAN, since our DFT code can't add it with our PAW files that hold 4f electrons in the core."], "caution": "Some of these results are doubtful; see the notes after them.", "values": {"host_band_gap_eV": 2.48, "stable_charges": [1, -2, -3], "further_charges_may_be_stable": true, "transition_levels": [{"charges": "+1/-2", "above_valence_band_eV": null, "below_conduction_band_eV": null}, {"charges": "-2/-3", "above_valence_band_eV": 1.33, "below_conduction_band_eV": 1.15, "kind": "hole localised at the defect"}], "formation_energy_with_fermi_level_at_valence_band_top_eV": {"+1": 2.42, "-2": 4.33, "-3": 5.66}, "formation_energy_with_fermi_level_in_mid_gap_eV": 1.84, "growth_for_these_energies": {"favours_the_defect": "most", "chemical_potentials_from_elements_at_0_K_eV": {"Er": -5.28}, "in_equilibrium_with": ["the phases into which the crystal would decompose, in its place", "solid Er₂S₃ (structure by analogy)", "solid SnS₂ from the Materials Project", "solid Sn₂S₃ from the Materials Project"]}, "unpaired_electrons_outside_4f_shells": {"+1": 0, "-2": 1, "-3": 0}, "capture_of_a_carrier": {"charge_before": -2, "captures": "electron", "zero_phonon_line_eV": 1.15, "relaxation_energy_eV": 0.43, "mean_phonon_energy_meV": 23, "huang_rhys_factor": 18.7, "classical_barrier_to_nonradiative_capture_eV": 0.31, "emission_peak_if_radiative_eV": 0.73, "emission_width_at_300_K_eV": 0.36}}, "structure": {"cell": {"a": 9.634, "c": 6.234}, "sites": [["Er", "6c", 0.1553, 0.3604, 0], ["Cu", "2a", 0, 0, 0.1217], ["Sn", "2b", "1/3", "2/3", 0.4358], ["S", "2b", "1/3", "2/3", 0.8182], ["S", "6c", 0.0817, 0.5592, 0.2521], ["S", "6c", 0.1191, 0.2628, 0.5859]], "relaxed_in": "r²SCAN", "starting_structure": "a calculated one from the Materials Project"}, "ground_state": {"method": "r²SCAN", "program": "our DFT code", "energy_above_hull_meV_per_atom": 31, "magnetic_order_without_4f_moments": "none"}, "notes_on_the_results": {"notes": ["Aligned by the mean electrostatic potential, HSE06's valence-band top lies 0.52 eV below r²SCAN's, and its conduction-band bottom 0.17 eV above r²SCAN's, whose gap is 1.80 eV with the supercell's settings. These values leave out spin–orbit coupling, which narrows the ground state's gap by 0.02 eV. The 4f electrons of Er are held in the core, so any band edge, level or trapping that they would bring is left out. Unless it is said below, a deep level stays put while those edges move, so its depth changes by that edge's shift.", "The level (+1/−2) isn't settled, since if the localised hole comes out too deep, it comes out too near the valence band. The crossing (+1/−3) doesn't depend on that, and lies 0.81 eV above the valence-band top. At the level (−2/−3) the hole is localised on a single Cu (one with 3 S neighbours). Its energy is taken from the orbital that it empties, in the distorted cell with that orbital filled, since r²SCAN would spread it out, and moves with the valence-band top from r²SCAN to HSE06.", "At a charge of −3, its 7 nearest S (at first 2.70 to 3.16 Å away) move by up to 0.4 Å outwards and 0.1 Å inwards, and its nearest Cu (at first 3.11 Å away) moves about 0.1 Å inwards. At a charge of +1, one S atom nearby moves 1.8 Å, and then has 2 S at 2.07 to 2.10 Å. At a charge of −2 the defect has the localised hole. 59% of its orbital is on one Cu, with 25% in all on three S nearby. The Cu's 3 bonds to S, of 2.19 to 2.26 Å, change by between −0.04 and +0.01 Å.", "These energies put the crystal 31 meV per atom above its competing phases of other formulas, so it is taken as level with them, which narrows the chemical potentials' range or fixes them.", "Where a closed shell's last filled and first empty orbitals lay close in energy and were at least partly localised, our DFT code relaxed it in r²SCAN both without spin and as a triplet. For the charge of −1, where they lay 0.12 eV apart, the triplet puts a hole into the valence band, and so isn't counted as a state of the defect; its total energy is 0.07 eV lower than the closed shell's. With the true, wider gap the defect might hold such a triplet, so the spin at −1 is unsure in r²SCAN. No state with opposed spins and no net moment was sought.", "At a charge of −2 the defect can capture an electron from the conduction-band bottom, which frees 1.15 eV. The atoms then move, by 4.5 amu^½ Å in mass-weighted distance, and give 0.43 eV to phonons, so the emission peaks at 0.73 eV. Of that relaxation, 0.16 eV is the correction for the cell's size, mostly for the ions' polarisation beyond it. The motion and its forces are only those within the cell. By the forces that set off that motion, the phonons' mean energy is 23 meV, and so the Huang–Rhys factor is 19. That makes the band 0.23 eV wide at half its height in the cold, and 0.36 eV at 300 K. The two states' parabolas cross 0.31 eV up, which is the classical barrier to capture without light. Any error in HSE06's gap passes into these energies. Stiff modes rule the phonons' mean energy, so the Huang–Rhys factor is a lower bound. The electron is taken from its band's edge, though by this method it first traps itself in this crystal, by perhaps 0.24 eV, which would lower the zero-phonon line by as much. In our tests in GaN, this method's emission peaks were 0.15 to 0.9 eV too low.", "This method gives each carrier all of its band edge's move from r²SCAN to HSE06, or none of it, though a carrier may really take a part. Carriers that several atoms near the defect share are given none, which may leave the calculated state too low at a charge of −1. Carriers in a wide orbital are given all of it, which raises the calculated state by 0.5 eV at a charge of 0, and may be too much. So the energy at a charge of 0 or −1 turns on that, and isn't settled.", "With the Fermi level at the valence-band top, Sn on Er's site and a distant vacancy of Sn together seem to cost less, so there this vacancy may turn into such a pair. By this method a hole also traps itself in the perfect crystal, by perhaps 0.17 eV, so no more than the rest of its depth binds it to the defect.", "These numbers aren't settled, and are only for information. Counted from the valence-band top, the runs put the level (+1/−2) at 0.64 eV.", "With the Fermi level near enough to the conduction-band bottom its energy is below zero, so it would form until it had pushed the Fermi level back.", "The size correction reaches 1.7 eV, so the energy at a charge of −3 is less sure. Only the nearest neighbours are listed, so longer bonds may be left out. HSE06 often makes so wide a gap too narrow, by a few tenths of an eV or, in the widest, by over 2 eV, so levels may lie further from one edge or both than is given, and one just inside the true gap may be missed. The edges' error also passes into the formation energies of charged states, and of those with a shallow or localised carrier.", "At some charges this defect may be lower with a carrier that traps itself beside it, since such a trap wasn't sought at every charge. So the values that this is likeliest to change aren't given, and the others are for the structures that were found."]}, "run_times": {"this_property": ["Our DFT code, r²SCAN single point (24 atoms, 36 k-points): 29 s on 4 vCPUs (Intel Xeon).", "Our DFT code, HSE06 single point with band energies (24 atoms, 36 k-points, bands at 2 k-points): 4.6 min on 16 vCPUs (AMD EPYC).", "Our DFT code, r²SCAN single point with band energies (24 atoms, 45 k-points, bands at 4 k-points): 57 s on 4 vCPUs (Intel Xeon).", "Our DFT code, r²SCAN DFPT Γ-point phonons, permittivity and Born charges with their ground state (24 atoms, 45 k-points, 288-point k-mesh for the field's response in a reduced basis): 19 min on 16 vCPUs (AMD EPYC).", "pydefect, finite-size charge corrections, 58 runs: 2 to 4 s each on 4 vCPUs (AMD EPYC), summing to 2.3 min.", "Our DFT code, r²SCAN relaxation of a supercell's atoms, to compare its spins, 2 runs (47 atoms, 1 k-point): 41 s (3 steps) and 5.9 min (spin-polarised, 5 steps) on 4 vCPUs (Intel Xeon).", "Its runs, timed or not, include those on the perfect crystal, and any on an element, but not those behind its hull of competing phases."]}}